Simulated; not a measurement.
{"formula": "Fe8SiO12", "space_group": "P2_1/m", "property": "band gap", "method": {"name": "HSE06, without phonons or spin–orbit coupling", "program": "dft", "known_error": "In our tests on 44 magnetic insulators of 3d metals, HSE06 missed the measured gap, mostly an edge of absorption, by 0.7 eV on average, and was usually too wide."}, "notes": ["Whether the gap is direct is judged in the zone of the magnetic cell, which is twice as large as the crystal's primitive cell and folds its bands.", "The remaining notes are on the crystal's structure and ground state.", "r²SCAN+U can choose the wrong magnetic order, or give one to a crystal that really has none."], "structure": {"cell": {"a": 8.355, "b": 5.915, "c": 8.999, "beta": 90.26}, "sites": [["Fe", "2a", 0, 0, 0], ["Fe", "2e", 0.1371, 0.25, 0.6783], ["Fe", "2e", 0.3817, 0.25, 0.9898], ["Fe", "2e", 0.7523, 0.25, 0.8363], ["Fe", "2e", 0.7545, 0.25, 0.1625], ["Fe", "2e", 0.7832, 0.25, 0.4985], ["Fe", "4f", 0.4949, 0.0166, 0.3352], ["Si", "2e", 0.1314, 0.25, 0.3295], ["O", "2e", 0.0074, 0.25, 0.1863], ["O", "2e", 0.0273, 0.25, 0.4852], ["O", "2e", 0.5081, 0.25, 0.1667], ["O", "2e", 0.5124, 0.25, 0.8187], ["O", "2e", 0.5291, 0.25, 0.5077], ["O", "2e", 0.9962, 0.25, 0.8406], ["O", "4f", 0.2444, 0.0226, 0.3314], ["O", "4f", 0.2487, 0.5068, 0.9891], ["O", "4f", 0.2618, 0.5119, 0.6744]], "relaxed_in": "r²SCAN+U (U = 2.5 eV on Fe)", "starting_structure": "a calculated one from the Materials Project"}, "values": {"band_gap_eV": 1.46, "gap_type": "direct", "least_direct_gap_eV": 1.46, "sizes_of_the_largest_moments_within_atomic_spheres_μB": {"Fe": 3.94, "O": 0.12}}, "ground_state": {"method": "r²SCAN+U", "program": "dft", "energy_above_hull_meV_per_atom": 8, "band_gap_eV": 0.81, "magnetic_order": "antiferromagnetic"}, "run_times": {"this_property": ["HSE06 single point with band energies (84 atoms, 6 k-points, bands at 3 k-points, spin-polarised): 4.6 min on 32 vCPUs (Intel Xeon)."]}}